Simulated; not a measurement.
{"formula": "CdS2", "space_group": "Pa-3", "property": "point defect", "of": {"defect": "S vacancy"}, "method": {"name": "DD-RSH-CAM supercell at one k-point, with the atoms held where r²SCAN left them after a search in PBEsol, and corrected for its size", "program": "VASP 6.6.1, with our DFT code for the band gap and the permittivities, and pydefect 0.10.1 for the correction", "known_error": "Seven anion vacancies' levels were 0.2 eV from measured ones on average."}, "notes": ["Only the nearest neighbours are listed, so longer bonds may be left out.", "The remaining notes are on the crystal's structure and ground state.", "The gap in r²SCAN is typically 20 to 30% too narrow, by our tests."], "caution": "Some of these results are doubtful; see the notes after them.", "structure": {"cell": {"a": 6.346}, "sites": [["Cd", "4a", 0, 0, 0], ["S", "8c", 0.4054, 0.4054, 0.4054]], "relaxed_in": "r²SCAN", "starting_structure": "a calculated one from the Materials Project"}, "values": {"host_band_gap_eV": 2.57, "stable_charges": [0, -4], "transition_levels": [{"charges": "0/-4", "above_valence_band_eV": 1.78, "below_conduction_band_eV": 0.8}]}, "ground_state": {"method": "r²SCAN", "program": "our DFT code", "energy_above_hull_meV_per_atom": 51, "magnetic_order": "none"}, "notes_on_the_results": {"notes": ["Charges from +2 to −4 were calculated, in a supercell of 48 atoms whose images lie 11.0 Å apart. There, at one mean-value k-point, away from Γ, VASP relaxed 13 defect structures with PBEsol, and then, with r²SCAN, the best at each charge that the defect held. A relaxation stops, often at its first step in the second functional, once it is predicted to gain under 4 meV more in the first or 8 meV in the second, and that gain is counted. One that runs out of steps may have up to 50 meV left. The size correction (after Kumagai and Oba) uses a static permittivity of 13.0.", "VASP then ran DD-RSH-CAM on five of the defect's structures and on the perfect cell, with the atoms held. Those are the states that were stable in r²SCAN or might become so, and the hybrid hasn't tested any other charge. The valence-band top is the perfect cell's highest level, moved by r²SCAN's step from its k-point to the true top, and the gap of 2.6 eV is DD-RSH-CAM's by our DFT code. DD-RSH-CAM's share of exact exchange falls from 100% at short range to 15% at long range, which is the inverse of the crystal's electronic permittivity, and is half way between at 0.4 Å.", "As the Fermi level rises through the gap, the defect's charge goes from 0 to −4. (0/−4) lies 1.78 eV above the valence-band top and 0.80 eV below the conduction-band bottom. It takes more than one electron at once (negative U), and there the charge −1 lies 0.63 eV higher, −2 lies 0.61 eV higher and −3 lies 0.56 eV higher. No positive state was found to be stable in the gap.", "Counting from the valence-band top, the study from r²SCAN's energies, in HSE06's gap of 2.2 eV, has (0/−4) at 1.47 eV. That puts (0/−4) 0.73 eV below HSE06's conduction-band bottom.", "At a charge of 0, its nearest S (at first 2.08 Å away) moves about 0.45 Å inwards. At a charge of −4, one S atom nearby moves 1.4 Å, to lie between two empty sites, and then has 4 Cd at 2.46 to 2.77 Å, while 2 other S atoms move 0.7 to 1.1 Å towards the site.", "In the study in r²SCAN, the last electron at a charge of −4 is bound hardly more deeply, if at all, than one that traps itself in the perfect crystal, which gains 0.65 eV with its self-interaction avoided. So it may belong or pass to the host, and that charge may not be stable."]}, "run_times": {"this_property": ["Our DFT code, r²SCAN DFPT permittivity and Born charges with their ground state (12 atoms, 54 k-points, further k-points of its own for the field's response): 13 s on 16 vCPUs (AMD EPYC).", "Our DFT code, RPA@r²SCAN dielectric matrix at one q-point with its ground state (12 atoms, 4 k-points, 1,066 empty bands, 150 eV screening cutoff): 35 s on 16 vCPUs (Intel Xeon).", "Our DFT code, DD-RSH-CAM single point (12 atoms, 54 k-points): 24 s on 16 vCPUs (AMD EPYC).", "Our DFT code, DD-RSH-CAM's screened stand-in single point with band energies (12 atoms, 54 k-points, bands at 2 k-points): 37 s on 16 vCPUs (AMD EPYC).", "Our DFT code, r²SCAN single point (12 atoms, 54 k-points): 6 s on 4 vCPUs (Intel Xeon).", "Our DFT code, HSE06 single point with band energies (12 atoms, 54 k-points, bands at 2 k-points): 40 s on 16 vCPUs (AMD EPYC).", "Our DFT code, r²SCAN single point with band energies (12 atoms, 5×5×5 k-mesh, bands at 4 k-points): 6 s on 4 vCPUs (AMD EPYC).", "Our DFT code, r²SCAN DFPT Γ-point phonons, permittivity and Born charges with their ground state (12 atoms, 54 k-points, further k-points of its own for the field's response): 17 s on 16 vCPUs (AMD EPYC).", "pydefect, finite-size charge corrections, 19 runs: 2 to 4 s each on 4 vCPUs (AMD EPYC), summing to 49 s.", "Its runs, timed or not, include those on the perfect crystal, and the semilocal search for the defect's structures."]}}